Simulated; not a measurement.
{"formula": "C10H12Br2CuN4O2", "space_group": "P-1", "property": "band gap", "method": {"name": "HSE06, without phonons or spin–orbit coupling", "program": "dft", "known_error": "In our tests on nine magnetic oxides of copper, HSE06's gap was always wider than the measured one, by 1.4 eV on average."}, "notes": ["Whether the gap is direct is judged in the zone of the magnetic cell, which is twice as large as the crystal's primitive cell and folds its bands.", "Excitations within a partly filled d shell can absorb light far below this gap.", "The remaining notes are on the crystal's structure and ground state.", "r²SCAN binds monovalent Cu in halides too weakly against divalent Cu and the metal, by 0.3 to 0.5 eV for each Cu atom in our tests against measurement. So it makes the real CuCl, CuBr and CuI unstable, and halides with less Cu too stable.", "r²SCAN+rVV10 can choose the wrong magnetic order, or give one to a crystal that really has none."], "values": {"band_gap_eV": 2.68, "gap_type": "indirect, but nearly direct", "least_direct_gap_eV": 2.7, "sizes_of_the_largest_moments_within_atomic_spheres_μB": {"Cu": 0.64}}, "structure": {"cell": {"a": 3.866, "b": 7.376, "c": 11.442, "alpha": 88.67, "beta": 88.05, "gamma": 81.06}, "sites": [["Cu", "1a", 0, 0, 0], ["C", "2i", 0.0138, 0.4327, 0.7501], ["C", "2i", 0.0396, 0.3295, 0.8526], ["C", "2i", 0.1347, 0.9085, 0.244], ["C", "2i", 0.1709, 0.7972, 0.3454], ["C", "2i", 0.309, 0.762, 0.5447], ["O", "2i", 0.2887, 0.8709, 0.4386], ["N", "2i", 0.0333, 0.843, 0.146], ["N", "2i", 0.0927, 0.6287, 0.3496], ["H", "2i", 0.0814, 0.57, 0.7495], ["H", "2i", 0.0562, 0.7198, 0.5663], ["H", "2i", 0.1229, 0.3812, 0.9329], ["H", "2i", 0.1922, 0.0475, 0.2425], ["H", "2i", 0.3813, 0.8511, 0.611], ["H", "2i", 0.5074, 0.6404, 0.5351], ["Br", "2i", 0.4342, 0.7737, 0.9038]], "relaxed_in": "r²SCAN+rVV10", "starting_structure": "a measured one from the Crystallography Open Database"}, "ground_state": {"method": "r²SCAN+rVV10", "program": "dft", "energy_above_hull_meV_per_atom": 281, "band_gap_eV": 1.19, "magnetic_order": "antiferromagnetic"}, "run_times": {"this_property": ["HSE06 single point with band energies (62 atoms, 12 k-points, bands at 7 k-points, spin-polarised): 49 s on 32 vCPUs (AMD EPYC)."]}}